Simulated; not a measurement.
{"formula": "SmRu3B2", "space_group": "P6/mmm", "property": "optical response and colour of a metal", "method": {"name": "r²SCAN", "program": "our DFT code", "known_error": "In our tests on 21 metals, its reflectance near 633 nm missed the measured one by 4 percentage points in the median, but by 19 to 28 in copper, TiN and AuAl₂, and in an earlier test by 38 in VN."}, "notes": ["The spectrum is that of independent particles, without local fields or spin–orbit coupling. The free electrons' damping isn't calculated, but taken as 0.1 eV. The transitions between bands are smeared by 0.1 eV, and their lifetimes, which would smooth peaks and dips, are left out.", "A reflectance is a flat surface's at normal incidence, and the colour is that of its mirror reflection in daylight. They and ε are means over polarisations. The film is free-standing and has that mean ε, and the sunlight is AM1.5G. The sphere is far smaller than the wavelength, and a value for a range is a mean over photon energy. The dip is the lowest clear local minimum from 390 to 750 nm, and its place is only rough.", "The 4f electrons of Sm are held in the core, so every transition from or to them is missing.", "The lowest plasmon is taken as the first energy at which ε₁ rises through zero with an ε₂ under 2, or under 5 if that zero is sharp. The strongest peak of energy loss can lie far higher. Over 8 eV ε₁ often grazes zero, so the plasmon can be many eV wide, and another zero could have counted. Its energy hasn't been tested against measurement.", "The remaining notes are on the crystal's structure and ground state.", "Sm is calculated as trivalent, with its 4f electrons held in the core, so their moment and levels are left out. Its PAW file is pslibrary's, regenerated with an added f projector that was set by agreement with VASP."], "structure": {"cell": {"a": 5.51, "c": 3.024}, "sites": [["Sm", "1a", 0, 0, 0], ["Ru", "3g", 0.5, 0, 0.5], ["B", "2c", "1/3", "2/3", 0]], "relaxed_in": "r²SCAN", "starting_structure": "a measured one from the Crystallography Open Database"}, "values": {"unscreened_plasma_energy_of_free_electrons_eV": 4.55, "least_unscreened_plasma_energy_over_polarisations_eV": 4.05, "polarisation_of_plasmon_and_onset": "along c", "lowest_plasmon_eV": 16.46, "interband_onset_eV": null, "reflectance_percent": {"450 nm": 44, "550 nm": 43, "633 nm": 57, "650 nm": 59}, "permittivity_at_633_nm": {"ε1": -2.2, "ε2": 15}, "dip_in_reflectance": {"wavelength_nm": 540, "reflectance_percent": 42}, "interband_ε2": {"0.5 eV": 57, "0.75 eV": 54, "1 eV": 55, "1.25 eV": 42, "1.5 eV": 20, "2 eV": 14, "3 eV": 16, "5 eV": 7.1}, "plasmonic_quality_−ε1/ε2_at_633_nm": 0.15, "colour_CIELAB": {"L*": 73, "a*": 9, "b*": 2, "C*": 9}, "sunlight_absorbed_by_an_opaque_piece_percent": 39, "daylight_through_a_10_nm_film_percent": 33, "width_of_hyperbolic_range_eV": 0.0, "absorption_of_a_small_sphere_in_water_um2_per_um3": {"400 to 700 nm": 16, "700 to 1350 nm": 4.9}, "mean_interband_ε2_from_800_to_2500_nm": 46}, "ground_state": {"method": "r²SCAN", "program": "our DFT code", "energy_above_hull_meV_per_atom": 22, "magnetic_order_without_4f_moments": "none"}, "notes_on_the_results": {"notes": ["The free electrons' plasma energy is 4.55 eV (4.1 across c and 5.4 along c). The plasmon is given for light polarised along c, where the crystal conducts best. That polarisation's ε₁ first rises through zero at 1.64 eV, but with an ε₂ of 7.6 that is too damped to count as a plasmon. The lowest zero that is sharp, or has little loss, is the plasmon at 16.46 eV.", "Up to 8 eV, the mean ε₂ of the transitions between bands has a local peak of 16 at 3.6 eV. For light polarised along c, the ε₂ of the transitions between bands is already over 1 at 0.3 eV, the lowest energy that is looked at, so no onset is given. A clear window, in which it stays under 1 just above the plasmon, is looked for only where the plasmon lies under 5 eV.", "At 633 nm, by axis, ε is −6.1 + 9.6i across c and 5.7 + 25i along c. Depending on the polarisation, it reflects 58% across c and 54% along c, a contrast of 4 points.", "Between 0.5 and 5 eV, a small sphere of it in water absorbs with its most prominent peak at 2.11 eV, where its cross-section for each volume is 20 μm² per μm³ and ε is −1.8 + 8.9i for the polarisation that absorbs most. By 5 eV that cross-section has risen further, to 70. The sphere's plasmon needs ε₁ near −3.5 and a small ε₂.", "From 7.07 eV to 8 eV, the highest that is looked at, ε₁ is negative for one polarisation and positive for another, and that is the widest of several such stretches. But to count as hyperbolic it has to be larger in size than ε₂ in both, and no such range is 0.05 eV wide. Within that stretch it comes nearest at 7.53 eV, where ε is 1.2 + 6.8i across c and −1.7 + 9.4i along c."]}, "run_times": {"this_property": ["Our DFT code, r²SCAN single point with independent-particle optics (6 atoms, 896 k-points, 46 empty bands): 13 min on 4 vCPUs (AMD EPYC)."]}}